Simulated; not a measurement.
{"material": "amorphous Al₂Sn₂O₇ on GaN", "family": "amorphous insulators on GaN and silicon carbide", "design": {"channel": "GaN", "host": "Al", "guest": "Sn", "share": 0.5, "nitrogen": 0}, "what": "one cell of amorphous Al₂Sn₂O₇", "formula": "Al22Sn22O77", "method": "Quenched from the melt with the learned potential PET-MAD, which also gave the vibrations, and relaxed with its cell in r²SCAN (our DFT code). The gap with vibrations is from one snapshot, so its difference from the gap at rest is noisy. A gap is at Γ. It passes over one filled level for every 20 anions, and up to as many empty ones that are spread over fewer than ten atoms. The optical permittivity is from r²SCAN in VASP.", "check_against_measurements": {"summary": "Barriers for holes were compared with 18 photoemission values from three groups, mostly of simple oxides on GaN. A change of insulator within one group's values was 0.63 eV off, against 1.03 eV for predicting no change, but among the metal oxides alone it was hardly better than predicting no change. Barriers for electrons failed the same check (1.6 eV off, no better than no change), and oxynitrides, the interface's own dipole and the other properties are unchecked.", "properties": {"barrier for holes": {"bar": "missed, with an error in a change of 0.63 eV, where 0.5 was allowed and predicting no change gives 1.03", "least_change_taken_as_resolved": "0.65 eV"}}, "failed": {"barrier for electrons": "an error in a change of 1.63 eV, against a bar of 0.50 and 1.60 for predicting no change"}}, "known_limit": "Against 12 measured cases on GaN and SiC, ten of this method's conduction edges were within about 0.8 eV, as often high as low. MgO's was about 3 eV too low, and that of an oxide of Al and Ti 1.5 eV too high. So a change in the barrier for electrons between insulators was no better than predicting none.", "caveats": ["By our own rule, a cell is partly crystallised if its cations' strongest Bragg peak is over half a perfect crystal's. Glassy ones have 0.15 to 0.4 of it, and some lie between.", "The hybrid's gaps of these glasses can miss those of real films by about 2 eV either way. Silica's is 9.9 eV against a measured 8.9 (Afanas'ev and Stesmans, 2000), and MgO's barriers on GaN are 2.3 eV for holes and 0.1 for electrons, against a measured 1.2 and 2.8 (Supardan and colleagues, 2019)."], "quench_ps": 13.8, "partly_crystallised": false, "density_g_cm3": 4.742, "optical_permittivity_zz": 3.312, "gap_ev": {"r2scan": 2.286, "hse06": 3.368, "dielectric_dependent_pbe0": 4.617, "dielectric_dependent_pbe0_with_vibrations": 4.438}, "cations": {"Al": {"anions_around": 4.455, "median_bond_angstrom": 1.799}, "Sn": {"anions_around": 5.5, "median_bond_angstrom": 2.051}}, "largest_force_left_ev_angstrom": 0.03, "structure_from_learned_potential": {"lattice_angstrom": [[11.669, 0.0, 0.0], [0.0, 11.669, 0.0], [0.0, 0.0, 11.669]], "sites_fractional": [["O", 0.6207, 0.3771, 0.3029], ["Al", 0.0068, 0.749, 0.0383], ["Sn", 0.2564, 0.5522, 0.6736], ["Al", 0.6092, 0.8802, 0.8863], ["Sn", 0.1143, 0.2642, 0.6055], ["O", 0.5675, 0.6339, 0.7025], ["O", 0.8715, 0.0353, 0.3103], ["O", 0.8691, 0.688, 0.0315], ["O", 0.5721, 0.4778, 0.5052], ["Sn", 0.3784, 0.674, 0.2666], ["O", 0.5188, 0.4232, 0.093], ["Sn", 0.916, 0.1434, 0.1719], ["O", 0.6771, 0.905, 0.0964], ["O", 0.2315, 0.8872, 0.0564], ["Sn", 0.345, 0.4532, 0.0909], ["Al", 0.5564, 0.9139, 0.1903], ["O", 0.1739, 0.6745, 0.5822], ["Al", 0.9065, 0.3809, 0.0767], ["O", 0.758, 0.6074, 0.3877], ["Sn", 0.776, 0.3865, 0.8271], ["O", 0.3618, 0.0273, 0.6275], ["O", 0.6888, 0.1944, 0.4187], ["O", 0.4985, 0.776, 0.1846], ["O", 0.8143, 0.3951, 0.4268], ["O", 0.2494, 0.4401, 0.95], ["O", 0.3095, 0.294, 0.1501], ["Sn", 0.73, 0.03, 0.4349], ["O", 0.2055, 0.1769, 0.4782], ["Sn", 0.0899, 0.976, 0.0534], ["O", 0.0769, 0.089, 0.1806], ["O", 0.2309, 0.3892, 0.5924], ["O", 0.1138, 0.3401, 0.3163], ["Sn", 0.6309, 0.2912, 0.1422], ["O", 0.1105, 0.6527, 0.007], ["O", 0.403, 0.4536, 0.7171], ["O", 0.2687, 0.7438, 0.3601], ["O", 0.382, 0.6234, 0.1041], ["O", 0.6143, 0.93, 0.329], ["Al", 0.9568, 0.3602, 0.3625], ["Sn", 0.5027, 0.1134, 0.6416], ["O", 0.1899, 0.9172, 0.4999], ["O", 0.6087, 0.3651, 0.8773], ["Sn", 0.2518, 0.2434, 0.3197], ["Al", 0.4704, 0.571, 0.7924], ["Sn", 0.4138, 0.3952, 0.5447], ["O", 0.6033, 0.9986, 0.5583], ["Al", 0.8038, 0.6629, 0.8944], ["Al", 0.3909, 0.8156, 0.7341], ["Sn", 0.8043, 0.2742, 0.548], ["O", 0.349, 0.6685, 0.774], ["O", 0.9906, 0.5082, 0.3311], ["O", 0.3189, 0.914, 0.8287], ["O", 0.9775, 0.2784, 0.4986], ["Al", 0.2503, 0.784, 0.5014], ["O", 0.0397, 0.2961, 0.7549], ["O", 0.5078, 0.2471, 0.5362], ["Sn", 0.2731, 0.0808, 0.8131], ["Al", 0.9147, 0.6096, 0.4154], ["O", 0.4531, 0.9833, 0.1138], ["O", 0.747, 0.4002, 0.0665], ["O", 0.6226, 0.1582, 0.7522], ["O", 0.0127, 0.8615, 0.9335], ["Al", 0.7447, 0.0286, 0.0365], ["Al", 0.5032, 0.6933, 0.0424], ["O", 0.7624, 0.9175, 0.717], ["Al", 0.5398, 0.2309, 0.8668], ["Al", 0.1104, 0.4763, 0.2406], ["O", 0.5034, 0.5771, 0.9343], ["O", 0.3101, 0.0989, 0.2652], ["O", 0.8954, 0.021, 0.0466], ["O", 0.028, 0.8397, 0.6652], ["O", 0.8969, 0.7017, 0.7869], ["O", 0.3929, 0.3296, 0.3824], ["Sn", 0.9834, 0.184, 0.8705], ["O", 0.3586, 0.5582, 0.5226], ["Sn", 0.0918, 0.504, 0.9393], ["Al", 0.6237, 0.4976, 0.9965], ["O", 0.2554, 0.5161, 0.2335], ["O", 0.9568, 0.2446, 0.0275], ["O", 0.9844, 0.738, 0.3872], ["O", 0.8028, 0.8745, 0.4435], ["O", 0.3385, 0.079, 0.9716], ["Al", 0.6852, 0.4732, 0.4006], ["O", 0.6429, 0.6382, 0.0814], ["Al", 0.2316, 0.0436, 0.5514], ["Al", 0.7623, 0.0822, 0.7613], ["O", 0.6351, 0.765, 0.5363], ["Al", 0.3609, 0.9233, 0.9934], ["O", 0.4823, 0.8241, 0.9597], ["Al", 0.6427, 0.8734, 0.6379], ["O", 0.7686, 0.3903, 0.6609], ["O", 0.5307, 0.2029, 0.016], ["O", 0.0143, 0.8449, 0.1585], ["O", 0.5232, 0.6654, 0.3715], ["Sn", 0.9226, 0.8791, 0.7868], ["O", 0.7154, 0.7808, 0.9195], ["O", 0.7263, 0.5401, 0.8819], ["Sn", 0.0171, 0.6717, 0.6585], ["O", 0.6845, 0.0155, 0.8997], ["O", 0.3856, 0.7843, 0.5822], ["O", 0.5287, 0.1878, 0.2419], ["O", 0.9267, 0.4398, 0.9222], ["Sn", 0.9218, 0.8649, 0.303], ["O", 0.1219, 0.0895, 0.9131], ["O", 0.9329, 0.5736, 0.5585], ["O", 0.4122, 0.1907, 0.7816], ["Al", 0.5445, 0.261, 0.375], ["O", 0.8141, 0.2203, 0.8385], ["O", 0.8997, 0.3059, 0.2294], ["Al", 0.7401, 0.7565, 0.086], ["O", 0.1649, 0.1099, 0.6789], ["O", 0.7855, 0.7747, 0.2333], ["O", 0.1078, 0.5543, 0.765], ["Sn", 0.6766, 0.7641, 0.369], ["O", 0.913, 0.0467, 0.7952], ["Sn", 0.5071, 0.6474, 0.5469], ["Sn", 0.3995, 0.144, 0.1243], ["O", 0.04, 0.4541, 0.108], ["O", 0.5378, 0.8731, 0.7484], ["O", 0.8012, 0.1132, 0.5996], ["O", 0.7387, 0.1526, 0.1268]]}, "structure_after_r2scan": {"lattice_angstrom": [[11.282, -0.254, -0.198], [-0.254, 11.925, -0.303], [-0.198, -0.303, 11.565]], "sites_fractional": [["O", 0.6212, 0.3738, 0.3074], ["Al", 0.0193, 0.7645, 0.0424], ["Sn", 0.2458, 0.5445, 0.66], ["Al", 0.605, 0.8762, 0.8854], ["Sn", 0.1138, 0.2479, 0.603], ["O", 0.5666, 0.6413, 0.6973], ["O", 0.8814, 0.0418, 0.3205], ["O", 0.875, 0.7005, 0.032], ["O", 0.5693, 0.4845, 0.5027], ["Sn", 0.373, 0.6677, 0.2577], ["O", 0.5237, 0.4247, 0.0943], ["Sn", 0.9188, 0.1559, 0.1884], ["O", 0.6846, 0.9047, 0.1021], ["O", 0.2282, 0.8997, 0.0565], ["Sn", 0.3465, 0.4382, 0.0932], ["Al", 0.5569, 0.9112, 0.1904], ["O", 0.1627, 0.666, 0.5739], ["Al", 0.9157, 0.3835, 0.0852], ["O", 0.7598, 0.6083, 0.3787], ["Sn", 0.7771, 0.3837, 0.8359], ["O", 0.3543, 0.0222, 0.6131], ["O", 0.69, 0.1896, 0.4189], ["O", 0.4876, 0.7771, 0.1788], ["O", 0.816, 0.4014, 0.4395], ["O", 0.2418, 0.4299, 0.9515], ["O", 0.3059, 0.2799, 0.1412], ["Sn", 0.7371, 0.0304, 0.4415], ["O", 0.1912, 0.1588, 0.4674], ["Sn", 0.0913, 0.994, 0.0633], ["O", 0.0908, 0.1163, 0.1992], ["O", 0.2208, 0.3811, 0.5806], ["O", 0.1162, 0.3397, 0.3218], ["Sn", 0.6374, 0.2952, 0.1437], ["O", 0.1177, 0.6664, 0.0023], ["O", 0.3992, 0.4545, 0.7075], ["O", 0.2529, 0.7294, 0.3458], ["O", 0.3738, 0.6111, 0.0934], ["O", 0.6176, 0.9251, 0.3324], ["Al", 0.9591, 0.3685, 0.3762], ["Sn", 0.497, 0.1176, 0.6318], ["O", 0.1689, 0.905, 0.4781], ["O", 0.6047, 0.3646, 0.8762], ["Sn", 0.2307, 0.2187, 0.3025], ["Al", 0.4696, 0.5744, 0.7837], ["Sn", 0.4099, 0.3933, 0.5359], ["O", 0.5993, 0.0002, 0.5562], ["Al", 0.8011, 0.6699, 0.8931], ["Al", 0.3811, 0.8076, 0.7272], ["Sn", 0.7994, 0.2754, 0.5499], ["O", 0.3437, 0.6644, 0.7654], ["O", 0.0064, 0.5112, 0.3525], ["O", 0.3047, 0.9053, 0.8168], ["O", 0.9733, 0.2756, 0.4983], ["Al", 0.2306, 0.7747, 0.4874], ["O", 0.0523, 0.2898, 0.7561], ["O", 0.5164, 0.2535, 0.5399], ["Sn", 0.2672, 0.0703, 0.8052], ["Al", 0.92, 0.6171, 0.4176], ["O", 0.4639, 0.982, 0.1046], ["O", 0.7541, 0.4023, 0.068], ["O", 0.6171, 0.1491, 0.7585], ["O", 0.0119, 0.8733, 0.9413], ["Al", 0.749, 0.0273, 0.0434], ["Al", 0.4959, 0.6894, 0.0362], ["O", 0.7632, 0.9237, 0.7139], ["Al", 0.5336, 0.2301, 0.8649], ["Al", 0.1221, 0.4747, 0.2578], ["O", 0.5036, 0.5731, 0.9271], ["O", 0.3169, 0.0878, 0.2562], ["O", 0.9064, 0.0296, 0.0619], ["O", 0.0436, 0.8427, 0.6799], ["O", 0.8926, 0.7136, 0.7876], ["O", 0.3863, 0.308, 0.3801], ["Sn", 0.9923, 0.1961, 0.8798], ["O", 0.3487, 0.5494, 0.5117], ["Sn", 0.0964, 0.5136, 0.9442], ["Al", 0.6235, 0.5002, 0.9964], ["O", 0.275, 0.5052, 0.2446], ["O", 0.9688, 0.2488, 0.0428], ["O", 0.9948, 0.7406, 0.3868], ["O", 0.8144, 0.8812, 0.4512], ["O", 0.3537, 0.0685, 0.957], ["Al", 0.6884, 0.4766, 0.4062], ["O", 0.6413, 0.6432, 0.0842], ["Al", 0.2168, 0.0308, 0.5379], ["Al", 0.763, 0.0834, 0.7671], ["O", 0.6335, 0.7688, 0.5327], ["Al", 0.3595, 0.9186, 0.9843], ["O", 0.4734, 0.8151, 0.952], ["Al", 0.6342, 0.8801, 0.6345], ["O", 0.7687, 0.3874, 0.6692], ["O", 0.5331, 0.2076, 0.0137], ["O", 0.0249, 0.8629, 0.1685], ["O", 0.5205, 0.6619, 0.3631], ["Sn", 0.9255, 0.8882, 0.7888], ["O", 0.7084, 0.779, 0.9199], ["O", 0.7353, 0.5386, 0.8888], ["Sn", 0.0164, 0.6771, 0.6698], ["O", 0.6868, 0.0098, 0.904], ["O", 0.3741, 0.7789, 0.5724], ["O", 0.5363, 0.1852, 0.2362], ["O", 0.9376, 0.4268, 0.9266], ["Sn", 0.938, 0.8729, 0.3179], ["O", 0.1298, 0.1001, 0.9223], ["O", 0.912, 0.5932, 0.5628], ["O", 0.4004, 0.1916, 0.773], ["Al", 0.5432, 0.256, 0.3734], ["O", 0.8164, 0.2224, 0.8454], ["O", 0.8958, 0.3174, 0.2374], ["Al", 0.7443, 0.7613, 0.0891], ["O", 0.1528, 0.0944, 0.6698], ["O", 0.7938, 0.7803, 0.2384], ["O", 0.1032, 0.5549, 0.7646], ["Sn", 0.6814, 0.7631, 0.3677], ["O", 0.9171, 0.0527, 0.8065], ["Sn", 0.5008, 0.6478, 0.5389], ["Sn", 0.4046, 0.137, 0.118], ["O", 0.0476, 0.4701, 0.1204], ["O", 0.5311, 0.872, 0.7451], ["O", 0.8046, 0.119, 0.6045], ["O", 0.7427, 0.1551, 0.1294]]}, "run_times": ["r²SCAN and HSE06 on the channel's crystal in our DFT code (4 atoms): 11 s on 16 vCPUs (Intel Xeon).", "melt, quench and vibrations of the glass with PET-MAD, 6 runs (121 atoms): 2,527 to 3,013 s each on 4 vCPUs (AMD EPYC).", "r²SCAN relaxation of the glass in our DFT code, 6 runs (121 atoms): 102 to 208 s each on 16 vCPUs (AMD EPYC, Intel Xeon).", "levels of the glass in our DFT code, once with HSE06 and twice with dielectric-dependent PBE0, 6 runs (121 atoms): 276 to 430 s each on 16 vCPUs (AMD EPYC, Intel Xeon).", "melt and quench of the insulator on the channel with PET-MAD, 10 runs (298 atoms): 1,050 to 1,545 s each on 16 vCPUs (AMD EPYC).", "r²SCAN relaxation of the stack in our DFT code, 10 runs (388 atoms): 325 to 689 s each on 16 vCPUs (AMD EPYC, Intel Xeon)."]}